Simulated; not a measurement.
{"step": "CCCHO* → CCCO* + H*", "face": "Cu(111)", "about": "Part of a network of reactions for the thermal atomic layer deposition of Cu on itself. The slab was cut from the crystal at rev-vdW-DF2's lattice (a = 3.608 Å), and is 6.2 Å thick, with its lowest 50% of atoms held. In rev-vdW-DF2's tests of this slab with Cl, CO and an adatom, a finer k-mesh than the energies' moved an energy of adsorption by up to 0.02 eV (1.4%), a wider cell (where the site was the same) by 0.03 eV (2.2%), and more held layers by 0.04 eV (3.0%), where the percentages are of those energies' mean size.", "method": "Plane-wave PAW DFT in our DFT code. rev-vdW-DF2 made the structures and vibrations, from starts that learned potentials proposed, and r²SCAN+rVV10, optB88-vdW and RPBE are single points on those structures. optB88-vdW is close kin to rev-vdW-DF2, so their agreement shows little, and RPBE has no dispersion, so it binds large fragments too weakly. A star marks what is adsorbed. Each fragment is alone in its cell on a clean face, where a film that grows is crowded and rough. Energies are electronic, with no zero-point energy unless they say so. The slab is Cu64, with its lowest 32 atoms held, in a cell of 0.90 nm² by 25 Å, with a dipole correction. Its k-mesh is 2×2 shifted for structures and 4×4 shifted for energies, which are extrapolated from a Gaussian smearing of 0.2 eV. Each energy had a search for lower electronic states. rev-vdW-DF2's also tested for a magnet, and the other methods have spin only where it found one. Wavenumbers are with the slab held still, so by the reduced mass the stretch of a bond to one of its atoms is too low, by up to about half where that atom is much the lighter. Reactants and products are each at their lowest found, and apart, from runs that aren't among those timed here. Atoms count as bonded within 1.22 times the sum of their covalent radii plus 0.1 Å, and hollows of different stacking aren't told apart.", "search": "The learned potential PET-MAD began 18 scans and 40 guesses with the bonds half made, and refined the lowest, which it also tried at 24 other places. Another learned potential climbed from 32 copies of the lowest tops. DFT tried 3 of the lowest paths, and a lower one may exist. Moves between sites and conformers are taken to be faster than the step. One calculator jumped between all these structures, which is the likely cause of any warning on its trajectory's energy.", "known_errors": ["Against 15 barriers of small molecules on Ru, Rh, Ir and NiAl, derived from measurements (three are those of functionals that match molecular beams, one of them RPBE), the mean absolute error was 0.41 eV (46% of the mean size) in rev-vdW-DF2, 0.50 (55%) in r²SCAN+rVV10, 0.35 (39%) in optB88-vdW and 0.16 (18%) in RPBE. On average rev-vdW-DF2 put the 7 from the gas 0.56 eV (77%) too low, the 5 splittings on the surface 0.29 eV (31%) too low and the 3 recombinations 0.28 eV (22%) too high. In rev-vdW-DF2, 29 differences between them of over 0.2 eV (0.87 on average) were 58% off, and 86% had the right sign. So rev-vdW-DF2 missed our pass mark (0.2 eV and 25%, with differences under 50% off and 85% right in sign). RPBE met it. Trends between faces are barely tested. No measured case had a halogen, a precursor or a large ligand, or was on Mo or a silicide.", "A random 162 steps were searched again on PET-MAD alone, about three times as hard and from another seed. In rev-vdW-DF2 its top was over 0.1 eV lower (about 14% of a typical barrier) in 24, and that much higher in 11. Only 10 of the lower ones were converged saddles that lead to the products, and those were at most 0.5 eV lower.", "As a test of the program alone, VASP made r²SCAN+rVV10 single points on the same structures for 1099 steps of smaller fragments without spin. Its barriers differed from our DFT code's by a mean 0.004 eV (0.6% of their mean size), and by at most 0.03."], "outcome": "The top is a saddle that was converged on DFT's forces, with a negative curvature along its mode. DFT relaxations from its two sides gave the structures before and after it. Those could stop at 0.05 eV/Å, so either may be a shelf and no true minimum.", "top_above_the_reactants_eV": {"rev-vdW-DF2": 1.12, "r²SCAN+rVV10": 1.25, "optB88-vdW": 1.17, "RPBE": 1.02, "range": "0.23 eV, 20% of their mean size (0.13 eV without RPBE)"}, "reaction_energy_eV": {"rev-vdW-DF2": 0.25, "r²SCAN+rVV10": 0.38, "optB88-vdW": 0.29, "RPBE": -0.09, "range": "0.47 eV, 186% of their mean size (0.13 eV without RPBE)", "signs": "differ, but only by RPBE's"}, "rates": {"about": "By transition-state theory, at kT/h over the highest in free energy of the top and the two sides, with no tunnelling, diffusion or count of equivalent paths. Where two fragments meet, a constant is per site, and is to be multiplied by both coverages. The adsorbate's atoms vibrate harmonically on a rigid slab, with imaginary modes and those under 50 cm⁻¹ raised to that, which understates the entropy of what is loosely bound.", "°C": [200, 300, 400], "forward": {"rev-vdW-DF2_zero_point_change_to_the_top_eV": -0.18, "rev-vdW-DF2_prefactor_over_the_top_at_300_°C_per_s": "8.7e+12", "log10_rate_constant_per_s": {"rev-vdW-DF2": [2.8, 4.6, 5.9], "r²SCAN+rVV10": [1.5, 3.5, 5.0], "optB88-vdW": [2.4, 4.3, 5.6], "RPBE": [3.9, 5.6, 6.7], "range": [2.4, 2.1, 1.7], "range_without_RPBE": [1.3, 1.1, 0.9]}}, "backward": {"rev-vdW-DF2_zero_point_change_to_the_top_eV": -0.08, "rev-vdW-DF2_prefactor_over_the_top_at_300_°C_per_s": "6.3e+12", "log10_rate_constant_per_s": {"rev-vdW-DF2": [4.2, 5.8, 6.9], "r²SCAN+rVV10": [4.3, 5.8, 6.9], "optB88-vdW": [4.2, 5.7, 6.8], "RPBE": [1.7, 3.7, 5.1], "range": [2.6, 2.1, 1.8], "range_without_RPBE": [0.1, 0.1, 0.1]}}}, "in_rev-vdW-DF2": {"apart": {"CCCHO*": "C to 3 Cu; O to 1 Cu", "CCCO*": "C to 3 Cu", "H*": "H to 3 Cu"}, "along_the_path": {"before": {"eV_against_the_top_on_the_structures_mesh": -1.11, "parting_C3–H4_Å": 1.1, "bonded": "C to 3 Cu; C to 1 Cu; O to 1 Cu"}, "top": {"eV_against_the_top_on_the_structures_mesh": 0.0, "parting_C3–H4_Å": 1.69, "bonded": "C to 3 Cu; H to 2 Cu"}, "after": {"eV_against_the_top_on_the_structures_mesh": -0.87, "parting_C3–H4_Å": 4.82, "bonded": "C to 3 Cu; H to 3 Cu"}}, "at_the_top": {"bonds_to_the_slab_Å": {"C1–Cu(s)": [1.91, 2.06, 2.07], "H4–Cu(s)": [1.73, 1.84]}, "own_bonds_Å": {"C1–C2": 1.28, "C2–C3": 1.36, "C3–O5": 1.19}, "bader_charge_e": -0.71, "bader_charges_e": {"C1": -0.34, "C2": -0.16, "C3": 0.98, "H4": -0.17, "O5": -1.02}, "work_function_eV": {"clean": 5.02, "with_it": 5.3}, "d_band_centre_of_the_bonded_atoms_when_clean_eV": -2.44, "largest_move_of_a_slab_atom_Å": 0.15, "wavenumbers_cm-1": "761i 28 110 144 186 227 271 340 425 617 672 916 1054 1737 1931", "structure_Å": "C1 0.00 0.00 1.37; C2 0.34 -0.86 2.26; C3 0.71 -2.08 2.73; H4 1.12 -2.85 1.28; O5 0.93 -2.78 3.66; Cu(s) 1.31 -0.75 -0.05; Cu(s) -0.06 1.46 0.14; Cu(s) -1.35 -0.79 0.04; Cu(s) 2.47 -3.01 0.05; Cu(s) -0.04 -3.07 0.03"}}, "run_times": ["a search for a fragment's poses with the learned potential PET-MAD (69 atoms): 637 s on 16 vCPUs (Intel Xeon).", "a search for a step's saddles with the learned potential PET-MAD (69 atoms): 1,859 s on 16 vCPUs (AMD EPYC).", "rev-vdW-DF2 search for a saddle and its ends in our DFT code, with the learned potential PET-MAD choosing the steps (69 atoms): 1,271 s on 16 vCPUs (AMD EPYC).", "rev-vdW-DF2 relaxation of a slab in our DFT code (64 atoms): 33 s on 16 vCPUs (AMD EPYC).", "rev-vdW-DF2 single point on a slab in our DFT code, with a search for lower electronic states, 3 runs (64 to 69 atoms): 22 to 517 s each on 16 vCPUs (AMD EPYC).", "r²SCAN+rVV10 single point on a slab in our DFT code, with a search for lower electronic states, 2 runs (64 to 69 atoms): 210 to 304 s each on 16 vCPUs (AMD EPYC).", "optB88-vdW single point on a slab in our DFT code, with a search for lower electronic states, 2 runs (64 to 69 atoms): 73 to 239 s each on 16 vCPUs (AMD EPYC, Intel Xeon).", "RPBE single point on a slab in our DFT code, with a search for lower electronic states, 2 runs (64 to 69 atoms): 50 to 62 s each on 16 vCPUs (AMD EPYC).", "searches for saddles and their ends with a learned potential, and not DFT (69 atoms): 18 s on one shared H100.", "rev-vdW-DF2 force constants of an adsorbate by finite differences in our DFT code (69 atoms): 711 s on 16 vCPUs (AMD EPYC)."]}